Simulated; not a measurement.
{"material": "P6₃/mmc Cr₂AlC(0001) on Ibam V₆Si₅(110)", "family": "joints between two conductors", "design": {"substrate": "V6Si5", "film": "Cr2AlC", "fit": 1}, "method": "One abrupt interface between two stoichiometric slabs in vacuum, at 0 K, with the film strained to the substrate. Indices are on the axes of each space group's standard setting. Each crystal was relaxed beforehand in r²SCAN+rVV10 in VASP. The learned potential PET-MAD ranked its faces and endings, and with D3 chose the arrangement, and but for magnetic metals and some other magnets set the film's thinning and inner displacements and each slab's far face, which DFT holds as they are. r²SCAN+rVV10 in our DFT code (PAW, 480 eV, dipole correction) relaxed up to 6 Å on each side of the interface, and the same atoms of each slab alone, for up to three pairs of endings. The values are those of the pair with the highest work of separation less the cost of its two cuts, which is the potential's less what the bare slabs gain in DFT.", "check_against_measurements": {"summary": "The works were compared with published values for 30 pairs. The 6 pairs of solid elements, whose values rest on estimated surface energies, were 0.27 J/m² off (root mean square), but the 24 of a metal on a carbide, nitride or boride, mostly measured as liquid drops and then raised by 28% (the median by which the solid metals' calculated surface energies exceed their liquids' measured surface tensions), were 1.3 J/m² too high on average, and their differences hardly beat predicting none (1.15 against 1.26 J/m²). The work functions of 41 faces, nearly all of elements, were 0.31 eV off, and 0.11 eV too low on average. Works between other compounds, and the distance, are unchecked. About a fifth of the library was added after this comparison: most of its magnets, ordered alloys and semimetals, every crystal of over 24 atoms, and those with Pr, Nd or a noble gas.", "properties": {"work of separation": {"bar": "missed, with an error in a change of 1.18 J/m², against a bar of 0.45 and 1.44 for predicting no change", "least_change_taken_as_resolved": "1.45 J/m²"}, "contact potential": {"bar": "missed, with an error in a change of 0.41 eV, against a bar of 0.30 and 0.82 for predicting no change", "least_change_taken_as_resolved": "0.45 eV"}}}, "warnings": ["Cr₂AlC is taken to have no magnetic order, and so has no spin here, whether or not r²SCAN would give it a moment.", "Nothing tests how far the two crystals would react in time, or whether this interface could be grown. Other faces, endings or oxygen contents can give very different values."], "substrate": {"formula": "V6Si5", "space_group": "Ibam", "lattice_lengths_A": [7.438, 15.801, 4.793], "face": "(110)", "cells_in_the_ending": 1, "outer_planes_before_relaxing": "Si, V₃Si at 0.6 Å, V at 1.1 Å, V at 1.5 Å", "on_the_relaxed_bare_face": "each element's outermost atom lies at a depth of 0.0 Å for Si and 0.6 Å for V", "bare_work_function_eV": 4.93}, "film": {"formula": "Cr2AlC", "space_group": "P6_3/mmc", "lattice_lengths_A": [2.824, 2.824, 12.603], "face": "(0001)", "cells_in_the_ending": 1, "outer_planes_before_relaxing": "Cr, C at 1.1 Å, Cr at 2.1 Å", "on_the_relaxed_bare_face": "each element's outermost atom lies at a depth of 0.0 Å for Cr, 1.0 Å for C and 4.2 Å for Al", "note": "The lattice lengths are the unstrained crystal's, and the bare levels the strained film's.", "bare_work_function_eV": 4.72}, "fit": "12 cells of Cr₂AlC(0001) on 2 of V₆Si₅(110), with [1-100] along [001], in 83.7 Å² and 184 atoms; the film is strained by +3.1% and −2.0% in the plane and −0.5% along its normal", "values": {"work_of_separation_J_per_m2": 5.22, "shortest_distance_across_A": 2.33, "contact_potential_eV": -0.22}, "standard_errors": {}, "definitions": {"work_of_separation_J_per_m2": "The energy to part the interface into two relaxed slabs, with the film still strained.", "shortest_distance_across_A": "The shortest distance between an atom of the substrate and one of the film.", "contact_potential_eV": "The film's work function less the substrate's, on the bare faces that join."}, "search": ["the learned potential PET-MAD, with D3's dispersion, relaxed 32 placings of 4 pairs of endings, and has a work of separation of 5.48 J/m² for this one", "V₆Si₅ ends, before relaxing and in one cell of its face, in Si, V₃Si at 0.6 Å, V at 1.1 Å, V at 1.5 Å", "Cr₂AlC ends, before relaxing and in one cell of its face, in Cr, C at 1.1 Å, Cr at 2.1 Å"], "other_endings": ["in the same DFT with V₆Si₅ ending in Si, Si at 0.4 Å, Si at 0.7 Å, V₃Si at 1.4 Å, which ranks 0.94 J/m² behind: contact potential −0.32 eV and work of separation 4.28 J/m², with a bare work function of 5.04 eV for V₆Si₅ and Cr–Si nearest across (its joined cell's furthest atom, of Si, moved 0.44 Å)"], "bonding": "shortest distance across 2.33 Å (Cr–Si, the film's atom first); contacts within 1.17 times their covalent radii and 0.7 Å of both atoms' shortest: Cr–Si 14.3 per nm² at 2.33–2.62 Å, Cr–V 22.7 per nm² at 2.36–3.05 Å", "structure": {"cell_A": [[4.793, 0.0, 0.0], [0.0, 17.464, 0.0], [0.0, 0.0, 38.4]], "symbols": "Si Si Si Si V V V V V V Si Si Si Si V V V V V V Si Si Si Si Si Si V V V V V V Si Si Si Si V V V V V V Si Si Si Si Si Si V V V V V V Si Si Si Si V V V V V V Si Si Si Si Si Si V V V V V V Si Si Si Si V V V V V V Si Si Al Cr C Cr Al Cr C Cr Al Cr C Cr Al Cr C Cr Al Cr C Cr Al Cr C Cr Al Cr C Cr Al Cr C Cr Al Cr C Cr Al Cr C Cr Al Cr C Cr Al Cr C Cr Al Cr C Cr Al Cr C Cr Al Cr C Cr Al Cr C Cr Al Cr C Cr Al Cr C Cr Al Cr C Cr Al Cr C Cr Al Cr C Cr Al Cr C Cr Al Cr C Cr Al Cr C Cr", "substrate_atoms": 88, "positions_from_the_learned_potential_A": [[2.41, 5.86, 6.64], [2.38, 3.51, 7.0], [4.79, 0.77, 7.72], [4.79, 5.39, 7.72], [4.79, 3.09, 8.11], [1.24, 7.42, 8.21], [3.56, 7.42, 8.21], [2.4, 1.53, 8.62], [2.39, 4.89, 8.96], [4.79, 0.76, 10.19], [0.0, 8.18, 10.19], [1.19, 3.18, 10.25], [3.6, 3.19, 10.25], [2.4, 6.83, 10.35], [4.79, 5.55, 10.37], [2.39, 1.44, 11.52], [2.39, 4.84, 11.99], [1.2, 7.6, 12.35], [3.59, 7.6, 12.35], [0.0, 3.3, 12.4], [0.0, 0.96, 12.59], [0.0, 5.59, 13.06], [2.4, 2.77, 13.45], [2.4, 0.39, 13.8], [2.4, 6.31, 14.18], [4.79, 2.21, 14.6], [2.39, 8.61, 14.86], [1.17, 4.31, 14.91], [3.58, 4.3, 14.91], [4.77, 7.08, 15.26], [2.38, 1.69, 15.72], [2.36, 6.32, 16.8], [4.75, 5.16, 16.93], [1.22, 17.37, 17.0], [3.58, 17.42, 17.0], [2.36, 3.67, 17.02], [4.73, 2.4, 17.0], [4.65, 7.12, 18.69], [2.22, 1.57, 18.71], [1.1, 4.3, 19.01], [3.52, 4.51, 19.0], [0.01, 0.02, 19.07], [2.18, 6.47, 19.3], [4.55, 2.31, 19.37], [0.01, 14.59, 6.64], [4.78, 12.24, 7.0], [2.39, 9.5, 7.72], [2.4, 14.12, 7.72], [2.39, 11.82, 8.11], [3.64, 16.15, 8.21], [1.16, 16.15, 8.21], [4.79, 10.26, 8.62], [4.79, 13.63, 8.96], [2.39, 9.5, 10.19], [2.4, 16.91, 10.19], [3.59, 11.92, 10.25], [1.2, 11.92, 10.25], [0.0, 15.57, 10.35], [2.4, 14.28, 10.37], [4.79, 10.17, 11.52], [4.79, 13.57, 11.99], [3.59, 16.34, 12.35], [1.2, 16.34, 12.35], [2.4, 12.03, 12.4], [2.4, 9.69, 12.59], [2.4, 14.32, 13.06], [4.79, 11.51, 13.45], [0.0, 9.13, 13.8], [4.79, 15.04, 14.18], [2.4, 10.94, 14.6], [0.0, 17.34, 14.86], [3.6, 13.04, 14.9], [1.22, 13.04, 14.9], [2.42, 15.81, 15.26], [0.02, 10.42, 15.72], [0.04, 15.05, 16.79], [2.42, 13.88, 16.92], [3.62, 8.69, 16.99], [1.19, 8.65, 17.0], [0.02, 12.41, 17.01], [2.45, 11.13, 16.98], [2.56, 15.83, 18.69], [0.21, 10.34, 18.71], [3.64, 13.27, 18.99], [1.26, 12.99, 19.0], [2.42, 8.76, 19.07], [0.26, 15.19, 19.27], [2.69, 11.06, 19.34], [4.48, 16.78, 31.76], [3.69, 0.77, 29.6], [2.9, 16.78, 28.55], [4.51, 16.78, 27.48], [3.73, 0.77, 25.39], [4.51, 16.8, 23.26], [2.89, 16.8, 22.2], [3.67, 0.8, 21.11], [4.48, 2.23, 31.76], [3.69, 3.68, 29.6], [2.9, 2.23, 28.55], [4.51, 2.23, 27.48], [3.74, 3.68, 25.39], [4.53, 2.2, 23.29], [2.91, 2.23, 22.24], [3.74, 3.66, 21.19], [2.09, 0.78, 31.76], [1.29, 2.23, 29.6], [0.5, 0.77, 28.55], [2.11, 0.77, 27.48], [1.34, 2.22, 25.39], [2.11, 0.76, 23.27], [0.5, 0.77, 22.19], [1.32, 2.2, 21.13], [4.48, 5.14, 31.76], [3.69, 6.59, 29.6], [2.9, 5.14, 28.55], [4.51, 5.14, 27.48], [3.73, 6.6, 25.39], [4.52, 5.15, 23.28], [2.93, 5.15, 22.23], [3.7, 6.62, 21.11], [2.09, 3.69, 31.76], [1.29, 5.14, 29.6], [0.5, 3.68, 28.55], [2.11, 3.68, 27.48], [1.34, 5.14, 25.39], [2.13, 3.68, 23.29], [0.54, 3.68, 22.24], [1.34, 5.17, 21.17], [4.48, 8.05, 31.76], [3.69, 9.5, 29.6], [2.9, 8.05, 28.55], [4.51, 8.05, 27.48], [3.72, 9.5, 25.38], [4.49, 8.05, 23.27], [2.88, 8.04, 22.18], [3.67, 9.53, 21.1], [2.09, 6.6, 31.76], [1.29, 8.05, 29.6], [0.5, 6.59, 28.55], [2.11, 6.59, 27.48], [1.33, 8.05, 25.39], [2.12, 6.62, 23.28], [0.5, 6.6, 22.23], [1.27, 8.02, 21.08], [4.48, 10.96, 31.76], [3.69, 12.41, 29.6], [2.9, 10.96, 28.55], [4.51, 10.96, 27.48], [3.73, 12.42, 25.38], [4.51, 10.95, 23.28], [2.87, 10.93, 22.25], [3.69, 12.36, 21.15], [2.09, 9.51, 31.76], [1.29, 10.96, 29.6], [0.5, 9.5, 28.55], [2.11, 9.5, 27.48], [1.33, 10.96, 25.38], [2.1, 9.48, 23.27], [0.49, 9.48, 22.2], [1.24, 10.93, 21.16], [4.48, 13.87, 31.76], [3.69, 15.32, 29.6], [2.9, 13.87, 28.55], [4.51, 13.87, 27.48], [3.73, 15.33, 25.38], [4.51, 13.88, 23.25], [2.9, 13.87, 22.19], [3.64, 15.37, 21.14], [2.09, 12.42, 31.76], [1.29, 13.87, 29.6], [0.5, 12.41, 28.55], [2.11, 12.41, 27.48], [1.33, 13.87, 25.38], [2.1, 12.42, 23.26], [0.5, 12.43, 22.2], [1.3, 13.94, 21.13], [2.09, 15.33, 31.76], [1.29, 16.78, 29.6], [0.5, 15.32, 28.55], [2.11, 15.32, 27.48], [1.33, 16.78, 25.38], [2.12, 15.34, 23.28], [0.48, 15.36, 22.23], [1.29, 16.76, 21.07]], "relaxed_positions_A": [[2.41, 5.86, 6.64], [2.38, 3.51, 7.0], [4.79, 0.77, 7.72], [4.79, 5.39, 7.72], [4.79, 3.09, 8.11], [1.24, 7.42, 8.21], [3.56, 7.42, 8.21], [2.4, 1.53, 8.62], [2.39, 4.89, 8.96], [4.79, 0.76, 10.19], [0.0, 8.18, 10.19], [1.19, 3.18, 10.25], [3.6, 3.19, 10.25], [2.4, 6.83, 10.35], [4.79, 5.55, 10.37], [2.39, 1.44, 11.52], [2.39, 4.84, 11.99], [1.2, 7.6, 12.35], [3.59, 7.6, 12.35], [0.0, 3.3, 12.4], [0.0, 0.96, 12.59], [0.0, 5.59, 13.06], [2.4, 2.77, 13.45], [2.4, 0.39, 13.8], [2.4, 6.31, 14.18], [4.79, 2.21, 14.61], [2.4, 8.61, 14.86], [1.17, 4.31, 14.92], [3.59, 4.3, 14.92], [4.77, 7.1, 15.3], [2.38, 1.68, 15.73], [2.35, 6.31, 16.81], [4.75, 5.16, 16.96], [1.22, 17.37, 17.02], [3.59, 17.42, 17.02], [2.34, 3.67, 17.05], [4.71, 2.38, 17.02], [4.63, 7.13, 18.75], [2.21, 1.57, 18.73], [1.1, 4.3, 19.02], [3.52, 4.51, 19.02], [0.01, 0.01, 19.1], [2.17, 6.48, 19.34], [4.55, 2.31, 19.41], [0.01, 14.59, 6.64], [4.78, 12.24, 7.0], [2.39, 9.5, 7.72], [2.4, 14.12, 7.72], [2.39, 11.82, 8.11], [3.64, 16.15, 8.21], [1.16, 16.15, 8.21], [4.79, 10.26, 8.62], [4.79, 13.63, 8.96], [2.39, 9.5, 10.19], [2.4, 16.91, 10.19], [3.59, 11.92, 10.25], [1.2, 11.92, 10.25], [0.0, 15.57, 10.35], [2.4, 14.28, 10.37], [4.79, 10.17, 11.52], [4.79, 13.57, 11.99], [3.59, 16.34, 12.35], [1.2, 16.34, 12.35], [2.4, 12.03, 12.4], [2.4, 9.69, 12.59], [2.4, 14.32, 13.06], [4.79, 11.51, 13.45], [0.0, 9.13, 13.8], [4.79, 15.04, 14.18], [2.4, 10.94, 14.61], [0.0, 17.34, 14.86], [3.61, 13.03, 14.91], [1.22, 13.04, 14.91], [2.43, 15.83, 15.3], [0.03, 10.42, 15.73], [0.04, 15.05, 16.81], [2.43, 13.87, 16.93], [3.62, 8.68, 17.01], [1.2, 8.65, 17.03], [0.04, 12.42, 17.02], [2.47, 11.11, 17.02], [2.58, 15.78, 18.66], [0.21, 10.38, 18.68], [3.66, 13.26, 18.99], [1.28, 13.0, 19.0], [2.44, 8.77, 19.1], [0.27, 15.18, 19.32], [2.69, 11.06, 19.4], [4.47, 16.79, 31.77], [3.67, 0.77, 29.6], [2.88, 16.78, 28.55], [4.49, 16.78, 27.48], [3.73, 0.77, 25.4], [4.48, 16.8, 23.31], [2.89, 16.81, 22.23], [3.68, 0.82, 21.18], [4.47, 2.24, 31.77], [3.67, 3.69, 29.6], [2.88, 2.23, 28.55], [4.49, 2.23, 27.48], [3.73, 3.69, 25.41], [4.51, 2.21, 23.35], [2.9, 2.23, 22.29], [3.73, 3.66, 21.22], [2.07, 0.78, 31.77], [1.27, 2.23, 29.6], [0.48, 0.78, 28.55], [2.1, 0.77, 27.48], [1.34, 2.22, 25.41], [2.09, 0.77, 23.31], [0.5, 0.78, 22.25], [1.29, 2.22, 21.2], [4.47, 5.15, 31.77], [3.67, 6.6, 29.6], [2.88, 5.14, 28.55], [4.49, 5.14, 27.48], [3.73, 6.6, 25.41], [4.5, 5.15, 23.32], [2.91, 5.14, 22.28], [3.68, 6.6, 21.18], [2.07, 3.69, 31.77], [1.27, 5.14, 29.6], [0.48, 3.69, 28.55], [2.1, 3.68, 27.48], [1.33, 5.14, 25.41], [2.11, 3.68, 23.33], [0.52, 3.69, 22.29], [1.32, 5.17, 21.21], [4.47, 8.06, 31.77], [3.67, 9.51, 29.6], [2.88, 8.05, 28.55], [4.49, 8.05, 27.48], [3.72, 9.5, 25.4], [4.48, 8.05, 23.3], [2.88, 8.04, 22.24], [3.66, 9.52, 21.17], [2.07, 6.6, 31.77], [1.27, 8.05, 29.6], [0.48, 6.6, 28.55], [2.1, 6.6, 27.48], [1.32, 8.05, 25.4], [2.1, 6.61, 23.34], [0.49, 6.59, 22.27], [1.28, 7.99, 21.16], [4.47, 10.97, 31.77], [3.67, 12.42, 29.6], [2.88, 10.96, 28.55], [4.49, 10.96, 27.48], [3.73, 12.42, 25.39], [4.48, 10.95, 23.32], [2.86, 10.93, 22.3], [3.66, 12.36, 21.2], [2.07, 9.51, 31.77], [1.27, 10.96, 29.6], [0.48, 9.51, 28.55], [2.1, 9.51, 27.48], [1.33, 10.96, 25.4], [2.08, 9.48, 23.31], [0.48, 9.47, 22.23], [1.25, 10.92, 21.22], [4.47, 13.88, 31.77], [3.67, 15.33, 29.6], [2.88, 13.87, 28.55], [4.49, 13.87, 27.48], [3.73, 15.33, 25.4], [4.47, 13.86, 23.3], [2.88, 13.87, 22.23], [3.66, 15.37, 21.2], [2.07, 12.42, 31.77], [1.27, 13.87, 29.6], [0.48, 12.42, 28.55], [2.1, 12.42, 27.48], [1.33, 13.88, 25.39], [2.07, 12.44, 23.31], [0.48, 12.42, 22.23], [1.27, 13.93, 21.18], [2.07, 15.33, 31.77], [1.27, 16.78, 29.6], [0.48, 15.33, 28.55], [2.1, 15.33, 27.48], [1.33, 16.78, 25.4], [2.09, 15.34, 23.31], [0.47, 15.36, 22.28], [1.28, 16.77, 21.14]], "largest_force_eV_per_A": 0.055}, "run_times": ["structure search with the learned potential PET-MAD and D3 (184 atoms): 308 s on 16 vCPUs (AMD EPYC).", "r²SCAN+rVV10 relaxation of a slab in our DFT code, 5 runs (88 to 184 atoms): 88 to 624 s each on 16 vCPUs (AMD EPYC).", "r²SCAN+rVV10 single point of a slab in our DFT code, 5 runs (88 to 184 atoms): 25 to 397 s each on 16 vCPUs (AMD EPYC)."]}